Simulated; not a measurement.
{"formula": "La2MnRh3Sb4", "space_group": "P-4m2", "property": "electric field gradients and quadrupole couplings", "method": {"name": "r²SCAN", "program": "our DFT code", "known_error": "In our tests on 74 crystals, none a known magnet or with a U, 83 quadrupole couplings lay typically 10% from the measured ones, but small ones can be far off, and in four salts with nearly degenerate d orbitals Fe's Mössbauer splittings were mostly 1.6 to 3 times too large."}, "notes": ["The gradients are for atoms at rest. Vzz is the tensor's principal value of largest size. A coupling is the size of eQVzz/h, for the isotope's tabulated quadrupole moment Q (Stone, IAEA, INDC(NDS)-0833, 2021). A site's number counts its element's sites in the structure's order.", "Spin–orbit coupling is left out, which can move the gradients at and beside Sb. In our tests it moved some heavy elements' by next to nothing, and Bi's in Bi₂Se₃ by over half.", "The gradients are those of the magnetic state, whose order, uneven filling of the orbitals or slight distortion can give a site a gradient or an asymmetry that the structure's symmetry forbids. Where it makes a site's atoms differ, the largest is given. An NQR line leaves out the hyperfine field of that order, which would split it.", "The remaining notes are on the crystal's structure and ground state.", "r²SCAN can give a metal moments that are too large, or that the real one lacks, and can choose the wrong order."], "caution": "Some of these results are doubtful; see the notes after them.", "structure": {"cell": {"a": 4.56, "c": 10.695}, "sites": [["La", "2g", 0, 0.5, 0.2535], ["Mn", "1a", 0, 0, 0], ["Rh", "1b", 0.5, 0.5, 0], ["Rh", "2g", 0, 0.5, 0.6183], ["Sb", "1c", 0.5, 0.5, 0.5], ["Sb", "1d", 0, 0, 0.5], ["Sb", "2g", 0, 0.5, 0.8633]], "relaxed_in": "r²SCAN", "starting_structure": "a calculated one from the Alexandria database"}, "values": {"sites": {"La": {"Vzz_1e21_V_per_m2": 2.19, "asymmetry": 0.71, "isotope": "139La", "quadrupole_coupling_size_MHz": 10.9, "highest_NQR_line_MHz": 2.21}, "Mn": {"Vzz_1e21_V_per_m2": -0.21, "asymmetry": 0.0, "isotope": "55Mn", "quadrupole_coupling_size_MHz": 1.64, "highest_NQR_line_MHz": 0.493}, "Rh1": {"Vzz_1e21_V_per_m2": -0.88, "asymmetry": 0.0}, "Rh2": {"Vzz_1e21_V_per_m2": -4.12, "asymmetry": 0.3}, "Sb1": {"Vzz_1e21_V_per_m2": -16.0, "asymmetry": 0.0, "Vzz_axis": "along c", "isotope": "121Sb", "quadrupole_coupling_size_MHz": 210, "highest_NQR_line_MHz": 62.9}, "Sb2": {"Vzz_1e21_V_per_m2": -15.8, "asymmetry": 0.0, "Vzz_axis": "along c", "isotope": "121Sb", "quadrupole_coupling_size_MHz": 208, "highest_NQR_line_MHz": 62.3}, "Sb3": {"Vzz_1e21_V_per_m2": -2.56, "asymmetry": 0.26, "Vzz_axis": "at right angles to c", "isotope": "121Sb", "quadrupole_coupling_size_MHz": 33.6, "highest_NQR_line_MHz": 9.94}}}, "ground_state": {"method": "r²SCAN", "program": "our DFT code", "energy_above_hull_meV_per_atom": 47, "magnetic_order": "ferromagnetic"}, "repeats": [{"of": "a calculation of field gradients", "report": ["Electric field gradients at Sb, by VASP in r²SCAN, for the crystal at rest. Vzz is the tensor's principal value of largest size, in 10²¹ V/m², and η its asymmetry. C_Q is the size of eQVzz/h, for ¹²¹Sb, which has spin 5/2 and Q = −543 mb. Every atom is held where it was in our DFT code's calculation of the field gradients.", "Sb1: Vzz = −15.3 along c and η = 0, so ¹²¹Sb has C_Q = 201 MHz and its highest NQR line at 60.2 MHz.", "Sb2: Vzz = −15.2 along c and η = 0, so ¹²¹Sb has C_Q = 199 MHz and its highest NQR line at 59.8 MHz.", "Sb3: Vzz = −2.84 at right angles to c and η = 0.36, so ¹²¹Sb has C_Q = 37.3 MHz and its highest NQR line at 10.9 MHz.", "Of these sites Sb1 counts, since its gradient is the largest.", "Vzz at other sites: La +2.20, Mn −0.42, Rh1 −1.06, Rh2 −3.77.", "Spin–orbit coupling is left out, which can move the gradients at and beside Sb.", "In our tests in r²SCAN, gradients of over 10²¹ V/m² differed between the two codes by 2.5% in the median, and by 14% or more at one site in ten.", "The number of sites follows from the structure, which the repeat holds, so it isn't checked."]}], "notes_on_the_results": {"notes": ["By Löwdin's projections, Sb1's p orbital along the axis of Vzz holds 1.25 electrons, and the two across it 1.05 each on average; Sb2's p orbital along the axis of Vzz holds 1.25 electrons, and the two across it 1.05 each on average; Sb3's p orbital along the axis of Vzz holds 1.30 electrons, and the two across it 1.23 each on average. These counts move charge from anions to cations, so they compare only between sites with like neighbours, and to about 0.03 electron. In our tests such counts followed large changes of a gradient, but not always those of about 10%.", "At La, Mn, Rh1 and Rh2, a coarser mesh of k-points may change the gradient by up to a quarter, or by 0.04 × 10²¹ V/m² where it is small."]}, "run_times": {"this_property": ["Our DFT code, r²SCAN single point with electric field gradients, 2 runs (10 atoms, spin-polarised): 45 s (784 k-points) and 2.0 min (1,800 k-points) on 16 vCPUs (AMD EPYC).", "Our DFT code, r²SCAN single point (10 atoms, 512 k-points, spin-polarised): 53 s on 16 vCPUs (AMD EPYC).", "Together these used 58 vCPU-minutes."]}}